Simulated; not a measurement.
{"formula": "C8H7BrClNO", "space_group": "P2_1/c", "property": "refractive index and optical absorption", "method": {"name": "r²SCAN+rVV10 by independent particles, moved to HSE06's gap, without excitons, local fields, phonons or spin–orbit coupling", "program": "dft", "known_error": "In our tests on three crystals of molecules or rare-gas atoms the refractive index was 6 to 9% too high, partly because their relaxed cells are denser than the measured ones."}, "notes": ["Local fields, which are strong in a molecule or a molecular ion, would lower the index most along its bonds, and can halve the birefringence, though they hardly changed a carbonate's.", "The onsets rest on HSE06's gap, which is too narrow in such crystals, and leave out excitons, which lower a real edge and so take back much of that error, or reverse it. In our two tests, that gap lay 0.3 and 0.4 eV above the measured edge of absorption.", "Coordinates of k are in the reciprocal axes of the conventional cell.", "The remaining notes are on the crystal's structure and ground state.", "In a crystal of molecules, the gap in r²SCAN+rVV10 was typically 35 to 45% narrower than by G₀W₀ in our tests."], "structure": {"cell": {"a": 9.391, "b": 4.656, "c": 20.253, "beta": 105.16}, "sites": [["C", "4e", 0.0187, 0.2131, 0.3764], ["C", "4e", 0.0716, 0.1643, 0.8248], ["C", "4e", 0.0785, 0.2074, 0.9439], ["C", "4e", 0.1835, 0.5392, 0.3408], ["C", "4e", 0.1929, 0.0069, 0.9611], ["C", "4e", 0.2437, 0.6154, 0.4085], ["C", "4e", 0.2862, 0.1025, 0.0835], ["C", "4e", 0.3691, 0.5408, 0.6493], ["H", "4e", 0.0254, 0.2241, 0.7718], ["H", "4e", 0.0698, 0.5565, 0.1357], ["H", "4e", 0.037, 0.2024, 0.4844], ["H", "4e", 0.2246, 0.6409, 0.3012], ["H", "4e", 0.2773, 0.7903, 0.5383], ["H", "4e", 0.3507, 0.7713, 0.6497], ["H", "4e", 0.4864, 0.0045, 0.1577], ["O", "4e", 0.258, 0.1396, 0.5799], ["N", "4e", 0.2554, 0.5772, 0.5292], ["Br", "4e", 0.3145, 0.1203, 0.2279], ["Cl", "4e", 0.386, 0.6363, 0.9283]], "relaxed_in": "r²SCAN+rVV10", "starting_structure": "a measured one from the Crystallography Open Database"}, "values": {"refractive_index_at_long_wavelengths": 1.79, "electronic_permittivity": 3.21, "refractive_index_at_589_nm": 1.84, "refractive_index_at_589_nm_by_polarisation": {"at 6° from a": 1.74, "along b": 1.79, "nearly perpendicular to the ab plane": 1.97}, "birefringence_at_long_wavelengths": 0.198, "birefringence_at_589_nm": 0.228, "abbe_number": 24, "onset_of_direct_absorption_at_1_per_μm_eV": 4.49, "onset_above_band_gap_eV": 0.09, "onset_of_direct_absorption_at_10_per_μm_eV": 4.56, "direct_absorption_at_589_nm_per_μm": 0, "efficiency_of_an_ideal_solar_cell_0.5_μm_thick_by_direct_absorption_percent": 0.0}, "ground_state": {"method": "r²SCAN+rVV10", "program": "dft", "energy_above_hull_meV_per_atom": 274, "magnetic_order": "none"}, "notes_on_the_results": {"notes": ["Every transition is moved up by 0.80 eV, which makes the least direct gap 4.49 eV, as in HSE06. The band gap in HSE06 is 4.40 eV, and without phonons nothing is absorbed between the two.", "The transition across r²SCAN+rVV10's least direct gap, at the zone-boundary point k = (0, 0.5, 0), is weak: its Kane energy 2|p|²/m is 0.81 eV, as a mean over polarisations. Several states lie at each end, and the Kane energy is summed over those at one end. The first transition at that point whose mean Kane energy is 1 eV or more lies 0.42 eV higher. But absorption is strong just above that gap, so the transition across the least direct gap doesn't describe the edge.", "Some polarisation reaches 1 per μm at 4.49 eV, and at 4.71 eV all of them do, a spread of 0.22 eV. The first polarisation lies at 22° from c and the last nearly perpendicular to the bc plane, 74° apart.", "Up to 11 eV, the mean ε₂, smoothed by 0.1 eV, has 5 peaks, of which the lowest in energy and the most prominent are 3.3 at 4.9 eV, 3.9 at 5.4 eV, 3.3 at 5.9 eV and 1.9 at 6.5 eV.", "The remaining notes are on the crystal's structure and ground state.", "Its volume ends 7% smaller than in the measured structure from which it began. The calculation leaves out thermal and zero-point expansion."]}, "run_times": {"this_property": ["HSE06 single point with band energies (76 atoms, 8 k-points, bands at 6 k-points): 32 s on 32 vCPUs (Intel Xeon).", "r²SCAN+rVV10 single point with independent-particle optics (76 atoms, 18 k-points, 325 bands, k·p interpolation between the k-points): 57 s on 16 vCPUs (Intel Xeon).", "r²SCAN+rVV10 single point with independent-particle optics (76 atoms, 18 k-points, 1 k-point for the optics, 119 empty bands): 50 s on 16 vCPUs (Intel Xeon).", "Together these used 46 vCPU-minutes."]}}